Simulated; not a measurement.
{"formula": "BaYCuSe3", "space_group": "Cmcm", "property": "point defect", "of": {"defect": "Ba vacancy"}, "method": {"name": "r²SCAN+rVV10 supercell at one k-point, searched from several starting structures in PBEsol, corrected for its size, and set against HSE06's band edges", "program": "VASP 6.6.1, with our DFT code for the band edges and the permittivity, and pydefect 0.10.1 for the correction", "known_error": "This sort of defect wasn't checked systematically, but donors' levels deeper than 0.1 eV were 0.4 eV from measured ones on average, and anion vacancies' 0.6 eV, and localised holes were up to 0.8 eV too deep; formation energies were 0.5 eV off for Schottky and Frenkel pairs, nearly all in halides, and a like calculation of neutral oxygen vacancies was 0.8 eV off."}, "notes": ["Charges from +2 to −2 were calculated, in a supercell of 60 atoms whose images lie 10.6 Å apart. There, at one mean-value k-point, away from Γ, VASP relaxed 20 defect structures with PBEsol, and then, with r²SCAN+rVV10, the best at each charge that the defect held. A relaxation stops, often at its first step in the second functional, once it is predicted to gain under 4 meV more in the first or 8 meV in the second, and that gain is counted. One that runs out of steps may have up to 50 meV left. The size correction (after Kumagai and Oba) uses a static permittivity of 12.4 to 15.9 by axis.", "At a charge of 0 or above, the vacancy's holes can bond the anions around it in many ways. So further starting structures brought those anions together, or moved one towards the empty site. The most promising new structures, if any, were also relaxed in r²SCAN+rVV10, and count where it finds them clearly lower. A still lower one isn't ruled out.", "The remaining notes are on the crystal's structure and ground state.", "r²SCAN+rVV10 puts Cu's and Ag's filled d levels too high, so such a compound's gap is typically 0.6 to 1.1 eV too narrow, and can close."], "caution": "Some of these results are doubtful; see the notes after them.", "values": {"host_band_gap_eV": 1.78, "stable_charges": [0, -1, -2], "further_charges_may_be_stable": true, "transition_levels": [{"charges": "0/-1", "above_valence_band_eV": null, "below_conduction_band_eV": null}, {"charges": "-1/-2", "above_valence_band_eV": 0.33, "below_conduction_band_eV": 1.45}], "formation_energy_with_fermi_level_at_valence_band_top_eV": {"0": null, "-1": 1.55, "-2": 1.88}, "formation_energy_with_fermi_level_in_mid_gap_eV": 0.11, "growth_for_these_energies": {"favours_the_defect": "most", "chemical_potentials_from_elements_at_0_K_eV": {"Ba": -5.19}, "in_equilibrium_with": ["solid CuSe from our own calculations", "solid CuSe₂ from the Materials Project", "solid Y₈Se₁₅ (structure by analogy)"]}, "opposite_growth": {"chemical_potentials_from_elements_at_0_K_eV": {"Ba": -3.55}, "in_equilibrium_with": ["elemental Cu", "solid BaY₂Se₄ from the Materials Project", "solid BaSe from the Materials Project"], "adds_to_formation_energy_eV": 1.65}, "unpaired_electrons": {"-1": 1, "-2": 0}}, "structure": {"cell": {"a": 4.148, "b": 13.908, "c": 10.591}, "sites": [["Ba", "4c", 0, 0.2538, 0.25], ["Y", "4a", 0, 0, 0], ["Cu", "4c", 0, 0.533, 0.25], ["Se", "4c", 0, 0.9321, 0.25], ["Se", "8f", 0, 0.3648, 0.5616]], "relaxed_in": "r²SCAN+rVV10", "starting_structure": "a calculated one from the Materials Project"}, "ground_state": {"method": "r²SCAN+rVV10", "program": "our DFT code", "energy_above_hull_meV_per_atom": 0, "magnetic_order": "none"}, "notes_on_the_results": {"notes": ["Aligned by the mean electrostatic potential, HSE06's valence-band top lies 0.50 eV below r²SCAN+rVV10's, and its conduction-band bottom 0.09 eV above r²SCAN+rVV10's, whose gap is 1.19 eV with the supercell's settings. Unless it is said below, a deep level stays put while those edges move, so its depth changes by that edge's shift.", "The level (0/−1) isn't given: a further hole may well be held like the one before it, but this method can't show how deeply. At the level (−1/−2) the hole is localised on a single Cu (one with 4 Se neighbours), though it is at the point of spreading. Its energy is taken from the orbital that it empties, in the distorted cell with that orbital filled, since r²SCAN would spread it out, and moves with the valence-band top from r²SCAN to HSE06. In our tests holes that spread this far over their neighbours came out 0.2 to 0.3 eV too deep in a cell of the usual size. So this acceptor may really be shallow. It isn't known whether the defect can turn positive.", "At a charge of −2, its 8 nearest Se (at first 3.23 to 3.64 Å away) move by under 0.05 Å on average, and its 3 nearest Cu (at first 3.71 to 3.88 Å away) move about 0.05 Å outwards. At a charge of −1 the defect has the localised hole. 33% of its orbital is on one Cu, with 22% in all on two Se nearby. The Cu's 4 bonds to Se, of 2.42 to 2.52 Å, shorten by 0.05 Å.", "The following capture's numbers are only for information, and aren't settled, since the carrier is loosely trapped, and in GaN such a one's emission came out 0.8 eV too low. At a charge of −1 the defect can capture an electron from the conduction-band bottom, which frees 1.45 eV. The atoms then move, by 3.1 amu^½ Å in mass-weighted distance, and give 0.31 eV to phonons, so the emission peaks at 1.14 eV. Of that relaxation, 0.12 eV is the correction for the cell's size, mostly for the ions' polarisation beyond it. The motion and its forces are only those within the cell. By the forces that set off that motion, the phonons' mean energy is 18 meV, and so the Huang–Rhys factor is 17. That makes the band 0.18 eV wide at half its height in the cold, and 0.30 eV at 300 K. The two states' parabolas cross 1.0 eV up, which is the classical barrier to capture without light. Any error in HSE06's gap passes into these energies.", "These numbers aren't settled, and are only for information. With the Fermi level at the valence-band top, the formation energy came out at 1.51 eV or less at a charge of 0. A bound isn't a run's energy, but that of the next charge with a weakly bound carrier added.", "With the Fermi level at the valence-band top, the formation energy is 2.75 eV at a charge of +2. By these runs that charge is never stable, and in a larger cell the defect may not keep it.", "With the Fermi level less than 0.83 eV below the conduction-band bottom its energy is below zero, so it would form until it had pushed the Fermi level back."]}, "run_times": {"this_property": ["Our DFT code, r²SCAN single point, 2 runs (12 atoms): 16 s (144 k-points) and 19 s (48 k-points) on 4 vCPUs (AMD EPYC).", "Our DFT code, r²SCAN single point with band energies, 2 runs (12 atoms, 48 k-points): 17 s (bands at 8 k-points) and 29 s (bands at 52 k-points) on 4 vCPUs (AMD EPYC).", "Our DFT code, HSE06 single point with band energies (12 atoms, 81 k-points, bands at 2 k-points): 4.0 min on 16 vCPUs (AMD EPYC).", "Our DFT code, r²SCAN single point with band energies (12 atoms, 96 k-points, bands at 4 k-points): 18 s on 4 vCPUs (AMD EPYC).", "Our DFT code, r²SCAN DFPT Γ-point phonons, permittivity and Born charges with their ground state (12 atoms, 96 k-points, further k-points of its own for the field's response): 79 s on 16 vCPUs (AMD EPYC).", "pydefect, finite-size charge corrections, 14 runs: 2 to 4 s each on 4 vCPUs (AMD EPYC), summing to 40 s.", "Its runs, timed or not, include those on the perfect crystal, and any on an element, but not those behind its hull of competing phases."]}}